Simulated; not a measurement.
{"material": "monolayer WSSe (S side down) on Pd(110)", "family": "contacts to monolayer semiconductors", "design": {"channel": "S-down-WSSe", "contact": "Pd", "face": "(110)"}, "system": "monolayer WSSe (S side down) on Pd(110)", "channel": "WSSe (S side down)", "contact": "Pd", "contact_structure": "fcc", "contact_face": "(110)", "method": "One unstrained sheet on a slab of the contact, relaxed in r²SCAN+rVV10 by our DFT code, with 0.1 eV of Gaussian smearing, from a structure that the learned potential PET-MAD had chosen and relaxed. The Fermi level and the electrostatic potential are from r²SCAN+rVV10 single points in our DFT code. The work of separation is from r²SCAN+rVV10 single points on the whole and its two parts, in our DFT code. The free sheet's HSE06 band edges, from our DFT code, with corrections for spin–orbit coupling and the k-mesh from r²SCAN+rVV10 in VASP 6.6.1 (our patched build), are placed by the electrostatic potential at the sheet's innermost atoms. The values are the cells' weighted mean. The sheet can shift the work function even of this contact's underside, so that is taken from a single point on each bare slab, with the contact's atoms left in place, in r²SCAN+rVV10 in our DFT code. The change in the vacuum level is counted from that bare underside too, so it includes any change that the sheet makes by moving the contact's top atoms.", "check_against_measurements": {"summary": "Against published spectra of 18 monolayers on clean conductors (such as those of Bruix et al.), hole barriers were 0.20 eV off (root mean square, and 0.64 at worst), and the change from one channel to another 0.13 eV off, while three monolayer transistors' electron barriers (Xing et al. and Liu et al.) were 0.16 to 0.63 eV under the calculated ones. The change from one contact to another is much less sure: in those spectra it was 0.23 eV off, no better than predicting no change (0.20), and in devices, mostly of thicker flakes that were calculated as one sheet, it was 0.34 eV off against 0.42, a gain that rests on one laboratory's series, with only 5 of 14 large calculated changes measured at half their size or more. One more measured contact gave no result, as its relaxation didn't settle. A later comparison, with one spectrum each of MoSSe, WSSe, PtTe₂, phosphorene, arsenene and PbI₂ (such as that of Sakano et al.), was worse: their hole barriers were 0.38 eV off (0.73 for phosphorene), and a change of channel 0.41 eV, against 0.73 for predicting none. Beyond those, only the dichalcogenides of Mo and W, PtSe₂, InSe and GaSe were compared. The other properties, the metallic compounds and most of the other contacts weren't.", "properties": {"electron barrier": {"bar": "missed, with an error of 0.23 eV in a change of contact in spectra, against 0.20 for predicting no change, though it met the bar in devices and, over all the spectra, for a change of channel", "least_change_taken_as_resolved": "0.45 eV"}, "hole barrier": {"bar": "missed, with an error of 0.23 eV in a change of contact in spectra, against 0.20 for predicting no change, though it met the bar in devices and, over all the spectra, for a change of channel", "least_change_taken_as_resolved": "0.45 eV"}}, "failed": {"a barrier's change between two contacts, against spectra": "an error in a change of 0.23 eV, against a bar of 0.40 and 0.20 for predicting no change, though it beat that against devices"}}, "limits": "This is an ideal, clean and static contact to an undoped sheet, unlike a metal that is evaporated straight onto one. The free sheet's edges are moved rigidly, which leaves out the contact's screening of the gap and the mixing of their states. Barriers read from transistors can be far lower. Only pure Fe, Co and Ni have spin, and no charge density wave is looked for, though a contact's free top layer can relax into one. A thin slab's work function and the change in its vacuum level swing with its thickness, and the sheet can settle differently on each slab. Here the two slabs' changes are 0.14 eV apart (2.8% of the work function).", "notes": ["its edges are moved with the potential at its middle, so once carriers enter a band that lies on one side, the barriers can be off by about 0.3 eV"], "caution": "Some of these results are doubtful; see the notes after them.", "definitions": "The electron barrier is the sheet's conduction edge less the Fermi level, and the hole barrier the Fermi level less its valence edge. The spacing is between the two facing planes of atoms. The work of separation parts the two without letting either relax.", "free_sheet": {"structure": "Janus 2H", "lattice_A": [3.233, 3.233], "ionisation_energy_eV": 5.964, "electron_affinity_eV": 4.034}, "values": {"electron_barrier_eV": 0.892, "hole_barrier_eV": 1.038, "work_function_of_slab_underside_eV": 4.897, "vacuum_level_change_on_adding_sheet_eV": -0.703, "rigid_work_of_separation_J_per_m2": 1.54, "spacing_between_outer_planes_A": 2.158}, "cells": [{"contact_thickness": "6 planes", "contact_strains": [0.0181, -0.0302], "area_A2": 63.36, "weight": 0.5, "values": {"electron_barrier_eV": 0.9, "hole_barrier_eV": 1.03, "work_function_of_slab_underside_eV": 4.833, "vacuum_level_change_on_adding_sheet_eV": -0.633, "rigid_work_of_separation_J_per_m2": 1.58, "spacing_between_outer_planes_A": 2.159}, "largest_force_eV_per_A": 0.025, "structure_from_learned_potential": {"cell_A": [[0.0, 5.6, 0.0], [-11.315, -2.8, 0.0], [0.0, 0.0, 26.357]], "symbols": ["W", "S", "Se", "W", "S", "Se", "W", "S", "Se", "W", "S", "Se", "W", "S", "Se", "W", "S", "Se", "W", "S", "Se", "Pd", "Pd", "Pd", "Pd", "Pd", "Pd", "Pd", "Pd", "Pd", "Pd", "Pd", "Pd", "Pd", "Pd", "Pd", "Pd", "Pd", "Pd", "Pd", "Pd", "Pd", "Pd", "Pd", "Pd", "Pd", "Pd", "Pd", "Pd", "Pd", "Pd", "Pd", "Pd", "Pd", "Pd", "Pd", "Pd"], "positions_A": [[-9.72, 3.754, 17.647], [-9.748, 5.599, 16.091], [-9.718, 5.613, 19.356], [-6.48, 3.752, 17.636], [-6.518, 5.609, 16.102], [-6.491, 5.616, 19.338], [-8.117, 6.547, 17.647], [-8.097, 8.412, 16.125], [-8.096, 8.417, 19.34], [-3.245, 3.746, 17.648], [-3.262, 5.612, 16.127], [-3.263, 5.617, 19.342], [-4.881, 6.552, 17.637], [-4.84, 8.407, 16.101], [-4.869, 8.416, 19.339], [-0.023, 3.744, 17.666], [-0.023, 5.61, 16.145], [-0.021, 5.62, 19.354], [-1.641, 6.554, 17.648], [-1.613, 8.398, 16.091], [-1.641, 8.413, 19.357], [-0.0, 0.006, 13.882], [-3.727, -0.0, 13.892], [-7.494, 0.0, 13.963], [-0.006, 2.81, 14.067], [-3.819, 2.801, 13.974], [-7.59, 2.799, 13.895], [-9.44, 1.376, 12.555], [-1.878, 4.176, 12.555], [-5.656, 4.197, 12.548], [-9.438, -1.373, 12.56], [-1.88, 1.427, 12.56], [-5.658, 1.4, 12.548], [-7.544, 0.0, 11.176], [0.0, 2.8, 11.176], [-3.772, 2.8, 11.176], [-7.544, 2.8, 11.176], [0.0, 0.0, 11.176], [-3.772, 0.0, 11.176], [-5.658, -1.4, 9.746], [-9.43, -1.4, 9.746], [-1.886, 1.4, 9.746], [-5.658, 1.4, 9.746], [-9.43, 1.4, 9.746], [-1.886, 4.2, 9.746], [-3.772, 2.8, 8.311], [-7.544, 2.8, 8.311], [0.0, 0.0, 8.311], [-3.772, 0.0, 8.311], [-7.544, 0.0, 8.311], [0.0, 2.8, 8.311], [-1.886, 1.4, 7.0], [-5.658, 1.4, 7.0], [-9.43, 1.4, 7.0], [-1.886, 4.2, 7.0], [-5.658, -1.4, 7.0], [-9.43, -1.4, 7.0]]}, "structure_after_dft": {"cell_A": [[0.0, 5.6, 0.0], [-11.315, -2.8, 0.0], [0.0, 0.0, 26.357]], "symbols": ["W", "S", "Se", "W", "S", "Se", "W", "S", "Se", "W", "S", "Se", "W", "S", "Se", "W", "S", "Se", "W", "S", "Se", "Pd", "Pd", "Pd", "Pd", "Pd", "Pd", "Pd", "Pd", "Pd", "Pd", "Pd", "Pd", "Pd", "Pd", "Pd", "Pd", "Pd", "Pd", "Pd", "Pd", "Pd", "Pd", "Pd", "Pd", "Pd", "Pd", "Pd", "Pd", "Pd", "Pd", "Pd", "Pd", "Pd", "Pd", "Pd", "Pd"], "positions_A": [[-9.713, 3.766, 17.627], [-9.745, 5.608, 16.065], [-9.72, 5.623, 19.333], [-6.473, 3.759, 17.619], [-6.52, 5.615, 16.074], [-6.495, 5.624, 19.318], [-8.118, 6.554, 17.626], [-8.087, 8.421, 16.097], [-8.091, 8.426, 19.32], [-3.238, 3.753, 17.627], [-3.266, 5.621, 16.099], [-3.264, 5.626, 19.32], [-4.882, 6.56, 17.619], [-4.834, 8.414, 16.073], [-4.861, 8.424, 19.319], [-0.02, 3.751, 17.636], [-0.019, 5.625, 16.116], [-0.02, 5.628, 19.326], [-1.641, 6.566, 17.628], [-1.613, 8.408, 16.065], [-1.635, 8.423, 19.334], [-0.002, -0.01, 13.866], [-3.732, -0.009, 13.878], [-7.496, -0.004, 13.945], [0.005, 2.802, 14.03], [-3.821, 2.794, 13.95], [-7.588, 2.791, 13.881], [-9.438, 1.374, 12.551], [-1.878, 4.173, 12.552], [-5.656, 4.2, 12.547], [-9.437, -1.374, 12.56], [-1.879, 1.427, 12.561], [-5.66, 1.402, 12.546], [-7.544, 0.0, 11.162], [0.0, 2.8, 11.162], [-3.772, 2.8, 11.162], [-7.544, 2.8, 11.162], [0.0, 0.0, 11.162], [-3.772, 0.0, 11.162], [-5.658, -1.4, 9.771], [-9.43, -1.4, 9.771], [-1.886, 1.4, 9.771], [-5.658, 1.4, 9.771], [-9.43, 1.4, 9.771], [-1.886, 4.2, 9.771], [-3.772, 2.8, 8.343], [-7.544, 2.8, 8.343], [0.0, 0.0, 8.343], [-3.772, 0.0, 8.343], [-7.544, 0.0, 8.343], [0.0, 2.8, 8.343], [-1.886, 1.4, 7.049], [-5.658, 1.4, 7.049], [-9.43, 1.4, 7.049], [-1.886, 4.2, 7.049], [-5.658, -1.4, 7.049], [-9.43, -1.4, 7.049]]}}, {"contact_thickness": "7 planes", "contact_strains": [0.0181, -0.0302], "area_A2": 63.36, "weight": 0.5, "values": {"electron_barrier_eV": 0.884, "hole_barrier_eV": 1.046, "work_function_of_slab_underside_eV": 4.961, "vacuum_level_change_on_adding_sheet_eV": -0.772, "rigid_work_of_separation_J_per_m2": 1.499, "spacing_between_outer_planes_A": 2.157}, "largest_force_eV_per_A": 0.018, "structure_from_learned_potential": {"cell_A": [[0.0, 5.6, 0.0], [-11.315, -2.8, 0.0], [0.0, 0.0, 27.767]], "symbols": ["W", "S", "Se", "W", "S", "Se", "W", "S", "Se", "W", "S", "Se", "W", "S", "Se", "W", "S", "Se", "W", "S", "Se", "Pd", "Pd", "Pd", "Pd", "Pd", "Pd", "Pd", "Pd", "Pd", "Pd", "Pd", "Pd", "Pd", "Pd", "Pd", "Pd", "Pd", "Pd", "Pd", "Pd", "Pd", "Pd", "Pd", "Pd", "Pd", "Pd", "Pd", "Pd", "Pd", "Pd", "Pd", "Pd", "Pd", "Pd", "Pd", "Pd", "Pd", "Pd", "Pd", "Pd", "Pd", "Pd"], "positions_A": [[-9.72, 3.753, 19.057], [-9.748, 5.598, 17.501], [-9.718, 5.612, 20.766], [-6.48, 3.75, 19.046], [-6.517, 5.607, 17.511], [-6.491, 5.614, 20.748], [-8.117, 6.545, 19.056], [-8.098, 8.41, 17.534], [-8.096, 8.416, 20.75], [-3.245, 3.744, 19.058], [-3.261, 5.61, 17.537], [-3.264, 5.616, 20.752], [-4.881, 6.55, 19.047], [-4.841, 8.406, 17.51], [-4.87, 8.414, 20.749], [-0.024, 3.742, 19.076], [-0.023, 5.608, 17.556], [-0.022, 5.618, 20.764], [-1.641, 6.553, 19.058], [-1.614, 8.396, 17.501], [-1.642, 8.412, 20.767], [-0.0, 0.006, 15.291], [-3.729, -0.002, 15.3], [-7.499, -0.001, 15.372], [-0.006, 2.811, 15.476], [-3.814, 2.8, 15.383], [-7.588, 2.797, 15.303], [-9.44, 1.375, 13.97], [-1.877, 4.175, 13.97], [-5.656, 4.196, 13.964], [-9.439, -1.374, 13.975], [-1.879, 1.427, 13.975], [-5.658, 1.399, 13.964], [-7.544, 0.0, 12.576], [0.0, 2.8, 12.576], [-3.772, 2.8, 12.576], [-7.544, 2.8, 12.576], [0.0, 0.0, 12.576], [-3.772, 0.0, 12.576], [-5.658, -1.4, 11.165], [-9.43, -1.4, 11.165], [-1.886, 1.4, 11.165], [-5.658, 1.4, 11.165], [-9.43, 1.4, 11.165], [-1.886, 4.2, 11.165], [-3.772, 2.8, 9.752], [-7.544, 2.8, 9.752], [0.0, 0.0, 9.752], [-3.772, 0.0, 9.752], [-7.544, 0.0, 9.752], [0.0, 2.8, 9.752], [-1.886, 1.4, 8.315], [-5.658, 1.4, 8.315], [-9.43, 1.4, 8.315], [-1.886, 4.2, 8.315], [-5.658, -1.4, 8.315], [-9.43, -1.4, 8.315], [0.0, 0.0, 7.0], [-3.772, 0.0, 7.0], [-7.544, 0.0, 7.0], [0.0, 2.8, 7.0], [-3.772, 2.8, 7.0], [-7.544, 2.8, 7.0]]}, "structure_after_dft": {"cell_A": [[0.0, 5.6, 0.0], [-11.315, -2.8, 0.0], [0.0, 0.0, 27.767]], "symbols": ["W", "S", "Se", "W", "S", "Se", "W", "S", "Se", "W", "S", "Se", "W", "S", "Se", "W", "S", "Se", "W", "S", "Se", "Pd", "Pd", "Pd", "Pd", "Pd", "Pd", "Pd", "Pd", "Pd", "Pd", "Pd", "Pd", "Pd", "Pd", "Pd", "Pd", "Pd", "Pd", "Pd", "Pd", "Pd", "Pd", "Pd", "Pd", "Pd", "Pd", "Pd", "Pd", "Pd", "Pd", "Pd", "Pd", "Pd", "Pd", "Pd", "Pd", "Pd", "Pd", "Pd", "Pd", "Pd", "Pd"], "positions_A": [[-9.714, 3.764, 19.032], [-9.745, 5.609, 17.472], [-9.722, 5.622, 20.738], [-6.473, 3.759, 19.025], [-6.52, 5.616, 17.481], [-6.495, 5.624, 20.725], [-8.118, 6.554, 19.032], [-8.086, 8.422, 17.504], [-8.092, 8.425, 20.726], [-3.24, 3.753, 19.033], [-3.268, 5.623, 17.505], [-3.264, 5.626, 20.726], [-4.883, 6.56, 19.025], [-4.835, 8.415, 17.479], [-4.862, 8.424, 20.726], [-0.021, 3.751, 19.042], [-0.02, 5.626, 17.52], [-0.02, 5.628, 20.732], [-1.641, 6.564, 19.032], [-1.614, 8.408, 17.472], [-1.635, 8.422, 20.738], [-0.002, -0.01, 15.272], [-3.733, -0.01, 15.286], [-7.5, -0.006, 15.355], [0.003, 2.801, 15.437], [-3.815, 2.795, 15.361], [-7.586, 2.791, 15.288], [-9.437, 1.375, 13.952], [-1.879, 4.174, 13.952], [-5.656, 4.2, 13.948], [-9.436, -1.375, 13.96], [-1.88, 1.426, 13.962], [-5.66, 1.402, 13.95], [-7.544, 0.0, 12.566], [0.0, 2.8, 12.566], [-3.772, 2.8, 12.566], [-7.544, 2.8, 12.566], [0.0, 0.0, 12.566], [-3.772, 0.0, 12.566], [-5.658, -1.4, 11.168], [-9.43, -1.4, 11.168], [-1.886, 1.4, 11.168], [-5.658, 1.4, 11.168], [-9.43, 1.4, 11.168], [-1.886, 4.2, 11.168], [-3.772, 2.8, 9.776], [-7.544, 2.8, 9.776], [0.0, 0.0, 9.776], [-3.772, 0.0, 9.776], [-7.544, 0.0, 9.776], [0.0, 2.8, 9.776], [-1.886, 1.4, 8.354], [-5.658, 1.4, 8.354], [-9.43, 1.4, 8.354], [-1.886, 4.2, 8.354], [-5.658, -1.4, 8.354], [-9.43, -1.4, 8.354], [0.0, 0.0, 7.056], [-3.772, 0.0, 7.056], [-7.544, 0.0, 7.056], [0.0, 2.8, 7.056], [-3.772, 2.8, 7.056], [-7.544, 2.8, 7.056]]}}], "notes_on_the_results": {"notes": ["the sheet is polar, so its ionisation energy and affinity are those of the side that faces the contact; on the free sheet's far side the vacuum level differs from that side's by −0.71 eV, in r²SCAN+rVV10", "the sheet is chemically bound, by over 1 J/m², so mixed states may lie in its gap, and the barriers only say where the free sheet's edges would lie"]}, "run_times": ["starting structure from the learned potential PET-MAD, 2 runs (57 to 63 atoms): 28 to 51 s each on 16 vCPUs (AMD EPYC, Intel Xeon).", "r²SCAN+rVV10 relaxation in our DFT code, 2 runs (57 to 63 atoms): 281 to 348 s each on 16 vCPUs (AMD EPYC).", "r²SCAN+rVV10 single point in our DFT code, 2 runs (57 to 63 atoms): 206 to 221 s each on 16 vCPUs (AMD EPYC).", "r²SCAN+rVV10 single points on the whole and its two parts in our DFT code, 2 runs (57 to 63 atoms): 390 to 494 s each on 16 vCPUs (Intel Xeon).", "single point in r²SCAN+rVV10, in our DFT code, 2 runs (36 to 42 atoms): 104 to 131 s each on 8 vCPUs (AMD EPYC)."]}